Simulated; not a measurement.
{"formula": "BaNi2V2O8", "space_group": "R-3", "property": "orbital make-up of the electronic states", "method": {"name": "r²SCAN+U (U = 2.4 eV on Ni and 1 eV on V), with Löwdin's projections of the states", "program": "our DFT code", "known_error": "In our tests on eleven compounds of Cr to Ni, VASP's U, which acts on other orbitals than our DFT code's, gave the d states 1 to 9 points more of the valence edge, in one made the lowest empty state another band's, and moved the d states' centre up by up to 0.4 eV and the anion's p down by up to 0.6 in the five where those were compared, while another choice of orbitals often changes a share by 10 to 60% of itself."}, "notes": ["Our DFT code projects the states on free atoms' orbitals, made orthogonal by Löwdin's method, and our own script averages over energy, so counts and shares are approximate.", "A shell's centre is the mean energy of the middle 80% of its filled states, over all its element's atoms, and its marks are the means around their 10% and 90% points. Its count includes its share of the bonds, so a formally empty shell has one too.", "What a shell has below the lowest energy that is counted, as in the 2s bands of N, O and F, is left out, so its count can be short.", "Energies are from the valence-band top, and states are counted down to −12 eV, or −17 for Ba 5p. A shell may have gaps between its marks, so its centre is a mean and needn't be a level. Weight in a distant band can pull a mark far out, and the centre too.", "The U lowers the filled states of the shell that it acts on and raises the empty ones, so these figures depend on its size.", "The shares of the highest filled and the lowest empty state are means over any states that are degenerate with them. Those within 0.3 eV can differ, since a flatter band nearby can outweigh that state.", "The rest of the states lies in shells that aren't named, such as most elements' outer s, or in no orbital, as between the atoms. Most metals' empty p shells aren't projected on, so their neighbours' counts and shares take in part of that weight.", "The empty d shell of Ba is projected on for the shares, and not for the counts.", "The d shell of Ba is wide enough to take in part of the neighbours' states, so its weight in the filled states can be too high.", "These states are calculated without spin–orbit coupling, which would split Ba 5p.", "The remaining notes are on the crystal's structure and ground state.", "In our tests on oxides of divalent Mn or Ni, the gap in r²SCAN with a U was mostly too narrow, by up to 1.8 eV.", "r²SCAN+U can choose the wrong magnetic order, or give one to a crystal that really has none."], "values": {"filled_shells": {"Ba 5p": {"electrons_per_atom": 5.9, "centre_eV": -10.69, "lower_mark_eV": -10.8, "upper_mark_eV": -10.2}, "Ni 3d": {"electrons_per_atom": 8.2, "centre_eV": -2.4, "lower_mark_eV": -5.0, "upper_mark_eV": -0.6}, "V 3d": {"electrons_per_atom": 2.9, "centre_eV": -3.34, "lower_mark_eV": -4.9, "upper_mark_eV": -1.6}, "O 2p": {"electrons_per_atom": 4.9, "centre_eV": -2.54, "lower_mark_eV": -4.8, "upper_mark_eV": -0.7}}, "shares_within_0.3_eV_of_the_valence_band_top_percent": {"O 2p": 63, "Ni 3d": 29, "V 3d": 4, "the rest": 3}, "shares_within_0.3_eV_of_the_conduction_band_bottom_percent": {"V 3d": 58, "Ni 3d": 23, "O 2p": 12, "Ba 5d": 1, "the rest": 5}, "shares_of_the_highest_filled_state_percent": {"O 2p": 66, "Ni 3d": 28, "V 3d": 2, "Ba 5d": 1, "the rest": 3}, "shares_of_the_lowest_empty_state_percent": {"V 3d": 61, "Ni 3d": 22, "O 2p": 10, "the rest": 6}}, "structure": {"cell": {"a": 5.021, "c": 22.643}, "sites": [["Ba", "3a", 0, 0, 0], ["Ni", "6c", 0, 0, 0.1694], ["V", "6c", 0, 0, 0.425], ["O", "6c", 0, 0, 0.3516], ["O", "18f", 0.0028, 0.3448, 0.781]], "relaxed_in": "r²SCAN+U (U = 2.4 eV on Ni and 1 eV on V)", "starting_structure": "a measured one from the Crystallography Open Database"}, "ground_state": {"method": "r²SCAN+U", "program": "our DFT code", "energy_above_hull_meV_per_atom": 0, "magnetic_order": "antiferromagnetic"}, "notes_on_the_results": {"notes": ["The highest energy at which Ba 5p holds most of the states is −10.50 eV, and the next band begins 5.10 eV above that."]}, "run_times": {"this_property": ["Our DFT code, r²SCAN+U single point with density of states, 2 runs (13 atoms, 6×6×6 k-mesh, 13×13×13 k-mesh for the density of states, spin-polarised): 62 to 90 s each on 16 vCPUs (AMD EPYC).", "Of these, the runs added for the analysis of the shells used 17 vCPU-minutes.", "Of these, the runs added for the analysis of the band edges used 24 vCPU-minutes."]}}